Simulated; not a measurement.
{"formula": "NiO2", "space_group": "P-3m1", "property": "barrier to an ion's migration", "of": {"ion": "O", "charge": -2, "mechanism": "vacancy", "path": "the easiest that leads in all three directions"}, "method": {"name": "r²SCAN+U+rVV10 (U = 2.4 eV on Ni) in a supercell, on paths from nudged elastic bands in the learned potential PET-MAD", "program": "The DFT code, with UPET 0.3.1 and ASE 3.30 for the paths", "known_error": "For doubly charged ions in crystals without moments we have compared only four barriers with measurements, which plain r²SCAN missed by 0.1 to 0.3 eV, three of them too low."}, "notes": ["The barrier is the least energy, above the lowest form of one isolated vacancy, at which the hops that were found join into one network in three directions. The energy to make the vacancy, its binding to other defects, and zero-point motion are left out.", "The supercell has 72 atoms and repeats every 8.7 Å, with the crystal's lattice held. The vacancy is made by removing O²⁻, against a uniform background charge, so no polaron goes with it.", "The potential's own figures and the size corrections come from structures that the learned potential PET-MAD relaxed and DFT didn't. The potential was trained on r²SCAN, and has no notion of charge.", "Each energy has its own size correction, for the strain between the defect and its periodic copies, which the potential finds in a cell of 216 atoms. By a sum over point charges, the charge's interaction with its copies makes the barrier too high by about 0.5 eV divided by the static permittivity, which wasn't calculated.", "The limiting hop is that of DFT's path, and needn't be the one that sets the potential's own barrier.", "The search follows a limited number of forms and hops, and can miss a lower path.", "Fixed settings of the search for hops, unless a run says otherwise: BFGS relaxes the defect's forms to 0.015 eV/Å or for 150 steps, whichever comes first. Each hop is first relaxed halfway along, in up to 5 of the roomiest ways past the atoms in between. Only hops that may bear on a barrier, and a few more, get a band, by one of those ways. Another way gets one only if its middle lies below that band's top, so a lower way can be missed. A band starts with 5 to 9 images between its ends, and has springs of 1 eV/Å² and the improved tangent. FIRE moves it to 0.3 eV/Å or for 25 steps, and then, with its top image climbing and looser limits for the others, to 0.04 eV/Å or for 80 steps. A band that passes a resting place is split there. A top image that hasn't settled is then moved on its own, by BFGS. A hop is given up if its ends relax to other places, if over 0.12 eV/Å is left on its top image, or if an atom jumps over 2.2 Å between images. In a larger cell BFGS relaxes each form and saddle to 0.01 eV/Å or for 110 steps, with a saddle kept from moving along its unstable mode, or along its band if none is found. It counts as lost there if its fastest atom's distance to one of its 4 nearest neighbours changes by over 0.3 Å. Any band still running 120 minutes into the search is stopped, and so is any relaxation at 180 minutes.", "Fixed settings of the denser bands in PET-MAD: up to 12 hops that still have no saddle, and may decide the easiest path or the barrier that was asked for, get such bands from two starts, and keep the lower. Those have 7 to 35 images between their ends, whatever number the run has set, and springs of 5 eV/Å². FIRE moves them whole for up to 250 steps, and only then do their top images climb, by BFGS. They are given up 220 minutes into the search, and in this potential the search's other two limits on time are 180 minutes longer than usual.", "Fixed settings of DFT's correction of a hop: it takes up to 10 quasi-Newton steps, which start from the potential's force constants and move no atom over 0.2 Å. They end once the next is predicted to change the energy by under 0.02 eV, or 0.06 after the last that is allowed, and that change is added. A saddle whose first forces reach 0.15 eV/Å (rms) is also tested by a step off it, if any step is left.", "The remaining notes are on the crystal's structure and ground state.", "In a compound of low-spin Fe, Co or Ni without moments, the gap in r²SCAN+U+rVV10 can be too wide as well as too narrow."], "structure": {"cell": {"a": 2.77, "c": 4.35}, "sites": [["Ni", "1a", 0, 0, 0], ["O", "2d", "1/3", "2/3", 0.2171]], "relaxed_in": "r²SCAN+U+rVV10 (U = 2.4 eV on Ni)", "starting_structure": "a calculated one from the Materials Project"}, "values": {"barrier_in_all_three_directions_eV": 2.6, "hops_calculated_in_DFT": [{"between": "two O sites", "length_Å": 2.94, "saddle_above_the_lowest_form_eV": 2.53}, {"between": "two O sites", "length_Å": 2.47, "saddle_above_the_lowest_form_eV": 2.6}], "neighbours_of_the_moving_ion": {"at_the_limiting_saddle": "2 Ni at 1.67 Å, 2 more Ni at 2.34 Å and 4 O at 2.38 Å", "nearest_other_atom_there": "O at 3.18 Å", "nearest_Ni_there_had_they_not_moved": "1.38 Å", "nearest_Ni_when_it_is_on_its_lattice_site": "3 at 1.86 Å"}, "size_correction_in_the_barrier_eV": -0.15, "by_the_learned_potential_alone": {"barrier_in_all_three_directions_eV": 3.1, "energies_along_the_limiting_hop_without_size_correction_eV": [0.0, 0.89, 2.92, 1.87, 0.28, 0.05, 0.03], "limiting_hop_bows_by_Å": 0.0}}, "ground_state": {"method": "r²SCAN+U+rVV10", "program": "dft", "energy_above_hull_meV_per_atom": 156, "magnetic_order": "none"}, "notes_on_the_results": {"notes": ["Each supercell was relaxed without spin, and then tried with two unpaired electrons, parallel and opposed, with its net moment held. Such a state was relaxed too if its energy and forces suggested that it would end no more than 0.35 eV higher, and only then were more unpaired electrons tried. In the lowest state that was found, the vacancy at rest has opposed spins, with no net moment and an absolute magnetisation of 5.0 μB, and moments within the spheres of 3 Ni (up to 0.6 μB) and 3 O (up to 0.2 μB). The limiting saddle has opposed spins, with no net moment and an absolute magnetisation of 4.8 μB, and moments within the spheres of 2 Ni (up to 0.7 μB) and 2 O (up to 0.2 μB). In at least one of those cells, a level lies within 0.2 eV of the band edge with which it could exchange an electron, so the vacancy only just keeps its charge. The saddle of another hop that the path needs has a net moment of 2 μB, so the barrier supposes that the spin can change during that hop. A state with opposed spins is a broken-symmetry one, and isn't a pure singlet. Other states of the spins or orbitals, which weren't searched, could shift the barrier.", "On the potential's vacancy and saddle, r²SCAN+U+rVV10 found forces of 0.40 eV/Å (rms). Relaxing them in r²SCAN+U+rVV10 moved atoms by up to 0.05 Å. That took 2 steps for the vacancy and 2 steps for the saddle.", "Of 5 candidate hops, the potential has a finished band for each. With no correction for the cell's size, it has the limiting hop's top at 2.92 eV. The lowest hops that this calculation left to the potential are one of 2.77 Å along a, with its top at 2.75 eV; one of 3.71 Å, at 4.92 eV.", "The easiest path, which crosses the crystal in the ab plane, takes 2.49 eV, by a calculation that rests partly on structures which only the potential relaxed.", "The potential's own barrier is rough, as any over 3 eV is, since a potential learns few cells that are so squeezed. To the potential this lattice is squeezed, with a mean pressure of 2.4 GPa, which can shift its own values.", "In the supercell the potential has 2.92 eV for the saddle that limits its own easiest path, and on the same structures, with no atom moved, a second potential, PET-OMat, has 2.51 eV."]}, "run_times": {"this_property": ["The learned potential PET-MAD, relaxations and nudged elastic bands for a vacancy's hops, then single points of the smaller cell in PET-OMat (71 atoms, at least 5 paths, minima and saddles relaxed again with 215 atoms): 3.0 h on 16 vCPUs (AMD EPYC).", "The learned potential PET-MAD, finite-difference Hessian to precondition DFT's steps, 3 runs (71 atoms): 67 to 72 s each on 4 vCPUs (AMD EPYC), summing to 3.5 min.", "r²SCAN+U+rVV10 single point, 9 runs (71 atoms, 1 k-point, charged cell): 16 to 19 s each on 4 vCPUs (AMD EPYC), summing to 2.7 min.", "r²SCAN+U+rVV10 single point, 44 runs (71 atoms, 1 k-point, spin-polarised, charged cell): 49 s to 7.7 min each on 4 vCPUs (Intel Xeon), summing to 87 min.", "r²SCAN+U+rVV10 single point, 3 runs (71 atoms, 1 k-point, spin-polarised, charged cell): 5.5 to 6.6 min each on 4 vCPUs (Intel Xeon), summing to 18 min.", "Together these used 55 vCPU-hours."]}}